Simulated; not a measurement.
{"formula": "SiP2", "space_group": "Pbam", "property": "quasiparticle band gap", "method": {"name": "G₀W₀ from r²SCAN, without phonons or spin–orbit coupling", "program": "dft", "known_error": "In our tests on 44 semiconductors without heavy atoms, none an oxide, G₀W₀ from r²SCAN missed the measured band gap by 0.15 eV on average, and was more often too wide."}, "notes": ["Those differ slightly, which adds to the error of any difference between the runs, and can by itself fail a check.", "The DFT code gives the quasiparticle levels, and our own scripts extrapolate them in plane waves and k-points and interpolate them onto a denser mesh of k-points.", "Coordinates of k are in the reciprocal axes of the conventional cell."], "structure": {"cell": {"a": 9.917, "b": 14.535, "c": 3.439}, "sites": [["Si", "4g", 0.093, 0.1505, 0], ["Si", "4h", 0.1895, 0.7661, 0.5], ["P", "4g", 0.1709, 0.2959, 0], ["P", "4g", 0.2277, 0.5529, 0], ["P", "4h", 0.0422, 0.8849, 0.5], ["P", "4h", 0.1109, 0.6145, 0.5]], "relaxed_in": "r²SCAN+rVV10", "starting_structure": "a calculated one from the Materials Project"}, "values": {"band_gap_eV": 2.1, "gap_type": "direct, or nearly so", "valence_top_at": "Γ", "conduction_bottom_at": "Γ", "least_direct_gap_eV": 2.1, "numerical_error_eV": 0.06, "quasiparticle_weight_at_valence_top": 0.76, "quasiparticle_weight_at_conduction_bottom": 0.78, "gap_between_the_same_states_in_r²SCAN_eV": 1.42, "gap_between_the_same_states_with_bare_exchange_eV": 7.0}, "measured": ["Measured: optical gap 1.89 eV (300 K, optical absorption)."], "ground_state": {"method": "r²SCAN+rVV10", "program": "dft", "energy_above_hull_meV_per_atom": 23, "band_gap_eV": 1.39, "magnetic_order": "none"}, "notes_on_the_results": {"notes": ["G₀W₀ starts from r²SCAN without rVV10, whose gap on this structure is 1.41 eV.", "Other k-points, in another valley or along a flat band, lie so near an edge in energy that whether the gap is direct is too close to tell. Taken at face value, the valence band is 0.03 eV lower at a point near k = (0.39, 0.08, 0.02) than at Γ, and the conduction band is about as high at the zone-boundary point k = (0.5, 0, 0) as at Γ.", "On 32 k-points, with the screening and the empty bands cut off at 100 eV, G₀W₀'s gap is an unconverged 2.02 eV. Extrapolating the mesh, from 12 and 32 points, changes that by 0.00 eV. Extrapolating the basis, by runs with harder PAW files and cutoffs of up to 260 eV on a coarser mesh, and by a remainder that is fitted to higher cutoffs in small cells, changes it by +0.08 eV. The numerical error is about ±0.06 eV, mostly from the basis.", "The remaining notes are on the crystal's structure and ground state.", "The crystal lies 23 meV per atom above another structure of this formula, a measured one (COD 8104412) in space group Pa-3, whose strongest bonds, judged by their lengths, form a three-dimensional network."]}, "run_times": {"this_property": ["G₀W₀@r²SCAN quasiparticle energies with their ground state (24 atoms, 12 k-points, 1,182 bands, 100 eV screening cutoff): 40 s on 16 vCPUs (AMD EPYC).", "G₀W₀@r²SCAN quasiparticle energies with their ground state (24 atoms, 32 k-points, 1,182 bands, 100 eV screening cutoff): 1.9 min on 60 vCPUs (Intel Xeon).", "G₀W₀@r²SCAN quasiparticle energies with their ground state (24 atoms, 3 k-points, 1,182 bands, 100 eV screening cutoff): 33 s on 4 vCPUs (AMD EPYC).", "G₀W₀@r²SCAN quasiparticle energies with their ground state (24 atoms, 3 k-points, 1,267 bands, 105 eV screening cutoff): 4.8 min on 4 vCPUs (AMD EPYC).", "G₀W₀@r²SCAN quasiparticle energies with their ground state (24 atoms, 3 k-points, 2,442 bands, 165 eV screening cutoff): 6.5 min on 16 vCPUs (AMD EPYC).", "G₀W₀@r²SCAN quasiparticle energies with their ground state (24 atoms, 3 k-points, 4,775 bands, 260 eV screening cutoff): 19 min on 60 vCPUs (Intel Xeon).", "r²SCAN+rVV10 single point with band energies (24 atoms, 20 k-points, bands at 10 k-points): 13 s on 4 vCPUs (AMD EPYC).", "Together these used 23 vCPU-hours."]}}